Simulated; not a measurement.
{"formula": "K3GdGe3O8(OH)2", "space_group": "Pnma", "property": "electric field gradients and quadrupole couplings", "method": {"name": "r²SCAN", "program": "dft", "known_error": "In our tests on 74 crystals, none a known magnet or with a U, 83 quadrupole couplings lay typically 10% from the measured ones, but small ones can be far off, and in four salts with nearly degenerate d orbitals Fe's Mössbauer splittings were mostly 1.6 to 3 times too large."}, "notes": ["The gradients are for atoms at rest. Vzz is the tensor's principal value of largest size. A coupling is the size of eQVzz/h, for the isotope's tabulated quadrupole moment Q (Stone, IAEA, INDC(NDS)-0833, 2021). A site's number counts its element's sites in the structure's order.", "Spin–orbit coupling is left out, which can move the gradients at and beside Gd. In our tests it moved some heavy elements' by next to nothing, and Bi's in Bi₂Se₃ by over half.", "The gradient at Gd is less sure than the known error says: in our tests on three metals, Gd's was 0.4 to 1.6 times the measured one.", "The gradients are those of the magnetic state, whose order, uneven filling of the orbitals or slight distortion can give a site a gradient or an asymmetry that the structure's symmetry forbids. Where it makes a site's atoms differ, the largest is given. An NQR line leaves out the hyperfine field of that order, which would split it.", "Our tests had no ²H. Where water or a CH₃, NH₃ or NH₄ group turns, a measured coupling is an average, and can be far smaller.", "The remaining notes are on the crystal's structure and ground state.", "The gap in r²SCAN is typically 20 to 30% too narrow, by our tests.", "r²SCAN can choose the wrong magnetic order, or give one to a crystal that really has none."], "caution": "Some of these results are doubtful; see the notes after them.", "structure": {"cell": {"a": 13.74, "b": 13.639, "c": 6.081}, "sites": [["K", "4c", 0.1292, 0.25, 0.078], ["K", "8d", 0.132, 0.0188, 0.4141], ["Gd", "4c", 0.4573, 0.25, 0.9166], ["Ge", "4c", 0.2449, 0.25, 0.5865], ["Ge", "8d", 0.0993, 0.5981, 0.9124], ["O", "4c", 0.1203, 0.25, 0.5727], ["O", "4c", 0.2954, 0.25, 0.8443], ["O", "8d", 0.0323, 0.6289, 0.1443], ["O", "8d", 0.0403, 0.6251, 0.6696], ["O", "8d", 0.1314, 0.0295, 0.917], ["O", "8d", 0.2189, 0.6472, 0.9226], ["H", "8d", 0.0715, 0.0688, 0.8851]], "relaxed_in": "r²SCAN", "starting_structure": "a measured one from the Crystallography Open Database"}, "values": {"sites": {"K1": {"Vzz_1e21_V_per_m2": -2.17, "asymmetry": 0.8, "Vzz_axis": "towards a neighbouring O", "isotope": "39K", "quadrupole_coupling_size_MHz": 3.16, "highest_NQR_line_MHz": 1.74}, "K2": {"Vzz_1e21_V_per_m2": -2.18, "asymmetry": 0.48, "Vzz_axis": "towards a neighbouring O", "isotope": "39K", "quadrupole_coupling_size_MHz": 3.18, "highest_NQR_line_MHz": 1.65}, "Gd": {"Vzz_1e21_V_per_m2": -10.2, "asymmetry": 0.56, "isotope": "155Gd", "quadrupole_coupling_size_MHz": 315, "highest_NQR_line_MHz": 165}, "Ge1": {"Vzz_1e21_V_per_m2": -9.44, "asymmetry": 0.78, "isotope": "73Ge", "quadrupole_coupling_size_MHz": 44.7, "highest_NQR_line_MHz": 7.07}, "Ge2": {"Vzz_1e21_V_per_m2": -6.7, "asymmetry": 0.92, "isotope": "73Ge", "quadrupole_coupling_size_MHz": 31.7, "highest_NQR_line_MHz": 4.91}, "O1": {"Vzz_1e21_V_per_m2": 8.64, "asymmetry": 0.0, "isotope": "17O", "quadrupole_coupling_size_MHz": 5.35, "highest_NQR_line_MHz": 1.6}, "O2": {"Vzz_1e21_V_per_m2": 9.76, "asymmetry": 0.04, "isotope": "17O", "quadrupole_coupling_size_MHz": 6.04, "highest_NQR_line_MHz": 1.81}, "O3": {"Vzz_1e21_V_per_m2": 8.85, "asymmetry": 0.21, "isotope": "17O", "quadrupole_coupling_size_MHz": 5.48, "highest_NQR_line_MHz": 1.63}, "O4": {"Vzz_1e21_V_per_m2": 9.02, "asymmetry": 0.08, "isotope": "17O", "quadrupole_coupling_size_MHz": 5.58, "highest_NQR_line_MHz": 1.67}, "O5": {"Vzz_1e21_V_per_m2": -9.74, "asymmetry": 0.94, "isotope": "17O", "quadrupole_coupling_size_MHz": 6.03, "highest_NQR_line_MHz": 1.61}, "O6": {"Vzz_1e21_V_per_m2": 9.81, "asymmetry": 0.75, "isotope": "17O", "quadrupole_coupling_size_MHz": 6.07, "highest_NQR_line_MHz": 1.67}, "H": {"Vzz_1e21_V_per_m2": 2.67, "asymmetry": 0.1, "isotope": "2H", "quadrupole_coupling_size_MHz": 0.184, "highest_NQR_line_MHz": 0.143}}}, "ground_state": {"method": "r²SCAN", "program": "dft", "energy_above_hull_meV_per_atom": 0, "magnetic_order": "ferromagnetic", "kind_of_order_is_decided_in_this_method": false}, "notes_on_the_results": {"notes": ["Where the asymmetry is near 1, Vzz's sign and axis say little.", "The remaining notes are on the crystal's structure and ground state.", "The magnetic order is undecided, since the lowest states are too close to rank with confidence."]}, "run_times": {"this_property": ["r²SCAN single point with electric field gradients (76 atoms, 32 k-points, spin-polarised): 2.7 min on 16 vCPUs (AMD EPYC)."]}}